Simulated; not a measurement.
{"formula": "Hf3Fe2In", "space_group": "P4/mmm", "property": "magnetic ordering temperature, exchange couplings and magnons", "method": {"name": "r²SCAN linear response, with a classical Monte Carlo", "program": "The DFT code and UppASD 6.0.2"}, "notes": ["The spins are turned slightly, with all the electrons free to relax, and the energy is mapped on E = −Σ J e·e over pairs of unit vectors, so a positive J favours parallel spins.", "The Curie–Weiss temperature is much rougher than an ordering temperature, and can have the wrong sign where couplings compete.", "A coupling's neighbours are the number of such pairs that an atom of its first site has, on average.", "An element's sites are numbered as they come in the structure.", "The values leave out spin–orbit coupling.", "The remaining notes are on the crystal's structure and ground state.", "r²SCAN puts the magnetic metals Cr, Fe and Co too low in energy beside many of their compounds, so one that has been made can seem unstable, most of all where that element is among its competing phases.", "r²SCAN can give a metal moments that are too large, or that the real one lacks, and can choose the wrong order."], "structure": {"cell": {"a": 3.232, "c": 10.276}, "sites": [["Hf", "1a", 0, 0, 0], ["Hf", "2g", 0, 0, 0.2981], ["Fe", "2h", 0.5, 0.5, 0.1599], ["In", "1d", 0.5, 0.5, 0.5]], "relaxed_in": "r²SCAN", "starting_structure": "a calculated one from the Alexandria database"}, "values": {"curie_temperature_K": 520, "mean_field_temperature_K": 694, "curie_weiss_temperature_K": 694, "model_keeps_the_order": true, "magnon_bandwidth_meV": 388, "spin_wave_stiffness_meV_Å2": 1630, "exchange_stiffness_pJ_per_m": 9.5, "mean_spins_by_hirshfeld_partitioning_μB": {"Fe": 1.51}, "chief_couplings": [{"pair": "Fe–Fe", "distance_Å": 3.23, "neighbours": 4, "J_meV": 24.7}, {"pair": "Fe–Fe", "distance_Å": 3.29, "neighbours": 1, "J_meV": 45.3}, {"pair": "Fe–Fe", "distance_Å": 4.57, "neighbours": 4, "J_meV": -3.1}, {"pair": "Fe–Fe", "distance_Å": 4.61, "neighbours": 4, "J_meV": 1.9}, {"pair": "Fe–Fe", "distance_Å": 5.63, "neighbours": 4, "J_meV": -2.6}, {"pair": "Fe–Fe", "distance_Å": 6.46, "neighbours": 4, "J_meV": 8.1}, {"pair": "Fe–Fe", "distance_Å": 7.7, "neighbours": 4, "J_meV": 0.7}]}, "ground_state": {"method": "r²SCAN", "program": "dft", "energy_above_hull_meV_per_atom": 70, "magnetic_order": "ferromagnetic"}, "notes_on_the_results": {"notes": ["In this calculation it is a metal. The moments on Hf1 (0.66 μB) and Hf2 (0.40 μB) count as induced, and not as spins. Induced moments are by Hirshfeld's partitioning. The spins of Fe are given the atoms' own moments, by Hirshfeld's partitioning, since the DFT code's figure for the moment that turns with each is much smaller, or of the other sign. The magnons depend on that choice, and are rough.", "All of one atom's couplings add up to: Fe +179 meV. The model fades them out between 12 and 24 Å, and each sum is of the faded ones, though the chief couplings are given whole.", "In the model this order is stable against every small turn, so no spiral, canting or other order lies lower.", "The magnons are from linear spin-wave theory without anisotropy. Their stiffness is the geometric mean of three principal values that run from 1400 to 1700 meV Å². The stiffness is for the crystal's own net moment, which is 0.52 times the sum of the model's spins. The higher magnons would be broadened by the electrons' spin flips.", "The response is on a k-mesh of 1,125 points, with a smearing of 0.1 eV.", "A metal's distant couplings converge slowly. In our test on 142 metals of up to 16 atoms, by the force theorem, a k-mesh 1.5 times as fine, with the couplings faded out by 36 Å, changed the mean-field temperature by a median 1%. It changed those stiffnesses and magnon speeds that we would give as values by a median 3%, and one in ten by over 14%, and it reversed the order's stability against small turns in 9 of the metals."]}, "run_times": {"this_property": ["r²SCAN single point (6 atoms, 144 k-points, spin-polarised, light settings): 12 s on 4 vCPUs (AMD EPYC).", "r²SCAN single point with exchange couplings (6 atoms, 1,125 k-points, spin-polarised): 14 min on 4 vCPUs (Intel Xeon).", "UppASD, classical Heisenberg Monte Carlo temperature scan with the model's ground state and spin waves (2 spins and 1,105 couplings per cell, supercells of some thousands of spins): 8.3 min on 2 vCPUs (AMD EPYC).", "Together these used 72 vCPU-minutes."]}}